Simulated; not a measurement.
{"formula": "KV3O7", "space_group": "C2/m", "property": "effective masses", "method": {"name": "r²SCAN+U without spin–orbit coupling or phonons, as the bare bands' conductivity masses, averaged over each edge's carriers at 300 K", "program": "The DFT code and BoltzTraP2 26.3.1"}, "notes": ["A carrier's mass is the harmonic mean over directions.", "The distance to the next band is the least at one k-point, among the states within 0.1 eV of the edge.", "A density-of-states mass is that of one band with both spins which would hold as many carriers.", "The moments are held in their order, which a real crystal may have lost at 300 K. Another order, even of nearly the same energy, can halve or double a heavy mass.", "Values are capped at 50 mₑ. A heavier mass is only rough, and the interpolation's noise can make it far too light.", "These masses can depend strongly on the U, and with the same U two codes differed by a quarter in one of our tests. Real carriers in such a crystal may hop as small polarons, which are left out.", "Coordinates of k are in the reciprocal axes of the conventional cell.", "The remaining notes are on the crystal's structure and ground state.", "r²SCAN+U can choose the wrong magnetic order, or give one to a crystal that really has none.", "A U can give moments to a compound with one d electron that really has none, as it does the metal SrVO₃, and VO₂, whose ions really pair."], "caution": "Some of these results are doubtful; see the notes after them.", "values": {"electron_mass_mₑ": 7.3, "electron_masses_by_direction_mₑ": {"along a": 4.5, "along b": 5.4, "normal to the ab plane": "over 50"}, "electron_density_of_states_mass_mₑ": 9.4, "effective_density_of_conduction_states_at_300_K_per_cm3": 7.2e+20, "conduction_bottom_at": "near k = (1, 0.37, −0.22)", "distance_to_the_next_conduction_band_of_its_spin_eV": 0.0, "distance_to_the_conduction_bottom_of_the_other_spin_eV": 0.25, "hole_mass_mₑ": 6.4, "hole_masses_by_direction_mₑ": {"along b": 2.3, "along a": 35, "normal to the ab plane": "over 50"}, "hole_density_of_states_mass_mₑ": 8.2, "effective_density_of_valence_states_at_300_K_per_cm3": 5.9e+20, "valence_top_at": "near k = (0.04, 0.47, 0.01)", "distance_to_the_next_valence_band_of_its_spin_eV": 0.0, "distance_to_the_valence_top_of_the_other_spin_eV": 2.04}, "structure": {"cell": {"a": 16.14, "b": 3.726, "c": 12.042, "beta": 127.96}, "sites": [["K", "4i", 0.1749, 0, 0.0857], ["V", "4i", 0.0608, 0, 0.6776], ["V", "4i", 0.2098, 0, 0.5563], ["V", "4i", 0.4475, 0, 0.7363], ["O", "4i", 0.066, 0, 0.3241], ["O", "4i", 0.1038, 0, 0.5763], ["O", "4i", 0.1678, 0, 0.8382], ["O", "4i", 0.2995, 0, 0.4947], ["O", "4i", 0.3178, 0, 0.7264], ["O", "4i", 0.4647, 0, 0.0947], ["O", "4i", 0.4729, 0, 0.3368]], "relaxed_in": "r²SCAN+U (U = 1 eV on V)", "starting_structure": "a calculated one from the Alexandria database"}, "ground_state": {"method": "r²SCAN+U", "program": "dft", "energy_above_hull_meV_per_atom": 5, "magnetic_order": "ferromagnetic", "kind_of_order_is_decided_in_this_method": false}, "notes_on_the_results": {"notes": ["The conduction band comes within 0.02 eV of its bottom at a point near k = (1, 0.4, −0.5) too.", "Electrons, whose edge lies at a point near k = (1, 0.37, −0.22): 4.48 mₑ along a, 5.42 along b and over 330 normal to the ab plane, with a harmonic mean of 7.31. Their band comes within 0.02 eV of that edge at a point near k = (1, 0.4, −0.5). Their density-of-states mass, that of one band with both spins which would hold as many carriers as all their valleys do, is 9.39 mₑ. At the edge's own wavevector, the next band of its spin lies 0.04 eV higher. Among the states within 0.1 eV of the edge, that vertical distance falls to zero. The other spin's edge lies about 0.25 eV higher.", "Holes, whose edge lies at a point near k = (0.04, 0.47, 0.01): 2.27 mₑ along b, 34.7 along a and 1200 normal to the ab plane, with a harmonic mean of 6.37. Their density-of-states mass, that of one band with both spins which would hold as many carriers as all their valleys do, is 8.23 mₑ. At the edge's own wavevector, the next band of its spin lies 0.05 eV lower. Among the states within 0.1 eV of the edge, that vertical distance falls to zero. The other spin's edge lies about 2.04 eV lower.", "HSE06 puts the conduction bottom near k = (1, 0.33, 0), so the electrons' masses may differ from these.", "The gap of these bands, 0.96 eV, is well under HSE06's, 2.24, but HSE06 can overstate the gaps of such compounds, so either may be the nearer.", "The remaining notes are on the crystal's structure and ground state.", "The magnetic order is undecided, since the lowest states are too close to rank with confidence."], "on_the_method": {"known_error": "We have no test on magnets or on bands as narrow as its electrons' and holes', whose masses depend strongly on the functional and the U, and whose real carriers often hop as small polarons."}}, "run_times": {"this_property": ["r²SCAN+U single point with band energies, 6 runs (22 atoms, 160 k-points, spin-polarised): from 23 s (bands at 2 k-points) to 1.9 min (bands at 320 k-points) on 16 vCPUs (Intel Xeon), summing to 6.3 min.", "BoltzTraP2, band interpolation and Boltzmann transport (22 atoms, 11 bands, 579 irreducible k-points): 8 s on 4 vCPUs (Intel Xeon).", "Together these used 1.7 vCPU-hours."]}}